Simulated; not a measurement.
{"title": "On HfF₄(100) with one added HfF₄ unit, Al(CH₃)₃ hands one CH₃ to one Hf atom, and leaves with one of the surface's halogen atoms", "sort": "barrier of a ligand exchange", "process": "A model of a step in thermal atomic layer etching. Materials and reagents are varied systematically, so this pair needn't be a known or workable etch.", "equation": "F* + Al(CH₃)₃ → CH₃* + AlF(CH₃)₂", "notation": "A star marks what is bound to the surface. Each gas is the one written molecule, though some would condense or form dimers, as those of Al and Ga do strongly.", "surface": "HfF₄(100) with one added HfF₄ unit. The reacting atom is the added Hf. It starts with 6 F as neighbours, of which 2 F are terminal. Only paths that hand the ligand to that atom were searched. A deeper search found a form 0.09 eV lower in r²SCAN+rVV10, from which no path was sought.", "series": [{"series": "On fluorides and fluorinated surfaces, Al(CH₃)₃ hands one CH₃ to a metal atom, and leaves with one of the surface's halogen atoms", "what_changes": "the surface", "here": "HfF₄(100) with one added HfF₄ unit"}, {"series": "On surfaces of HfF₄, Al(CH₃)₃ hands one CH₃ to a metal atom, and leaves with one of the surface's halogen atoms", "what_changes": "the face or the site", "here": "HfF₄(100) with one added HfF₄ unit"}, {"series": "On HfF₄(100) with one added HfF₄ unit, a reagent hands one CH₃ to one Hf atom, and leaves with one of the surface's halogen atoms", "what_changes": "the reagent", "here": "Al(CH₃)₃"}, {"series": "On HfF₄(100) with one added HfF₄ unit, M(CH₃)₃ hands one CH₃ to one Hf atom, and leaves with one of the surface's halogen atoms", "what_changes": "the central atom M", "here": "Al"}, {"series": "On HfF₄(100) with one added HfF₄ unit, a compound of Al hands one CH₃ to one Hf atom, and leaves with one of the surface's halogen atoms", "what_changes": "the ligands that stay", "here": "Al(CH₃)₃"}, {"series": "On HfF₄(100) with one added HfF₄ unit, Al(CH₃)₂L hands one L to one Hf atom, and leaves with one of the surface's halogen atoms", "what_changes": "the ligand L", "here": "CH₃"}, {"series": "On HfF₄(100) with one added HfF₄ unit, Al(CH₃)₃ hands one CH₃ after another to one Hf atom", "what_changes": "the number that the atom has already", "here": 0}, {"series": "On HfF₄(100) with one added HfF₄ unit, AlL₃ hands one L to one Hf atom, and leaves with one of the surface's halogen atoms", "what_changes": "the ligand L", "here": "CH₃"}], "method": {"slab": "The slab was cut from the crystal, at r²SCAN+rVV10's lattice, as a stoichiometric and nonpolar one whose ending the learned potential PET-MAD chose. Both its sides were relaxed in r²SCAN+rVV10 before its lowest atoms were held. One formula unit was then put on top, in the lowest place that the potential found, as a model of a rough surface. A search with that potential then led to a lower form of its top, which DFT confirmed and relaxed. For this record DFT relaxed all but the 54 held atoms of the slab's 165 (Hf₃₃F₁₃₂), in a periodic cell of 12.51 by 12.51 Å at 104° (1.52 nm²) that is 32.5 Å high.", "dft": "Plane-wave PAW DFT, with a cutoff of 570 eV (around which the plane waves fade out), the Γ point alone, Gaussian smearing of 0.02 eV and a dipole correction. Each gas is one molecule in a box, at the same cutoff. Structures were converged on r²SCAN+rVV10's own forces, to 0.03 eV/Å unless a doubt says otherwise, by our optimiser, in which a learned potential only chooses the next point. Each energy is then a single point with a search for lower electronic states, magnetic ones included. The values in HSE06-D3(BJ), rev-vdW-DF2, RPBE and ωB97M-V are such single points on r²SCAN+rVV10's structures, and not those methods' own minima or saddles. RPBE has no dispersion term, so can put a state that dispersion binds, as it does a large adsorbed molecule, far too high.", "search": "Paths were searched with the potential PET-MAD (PET-MAD-S 1.6, learned from r²SCAN without spin), with D3(BJ) added. From 42 choices of reacting atoms it relaxed 224 poses with the bonds half made, tried to climb from 44 of them to saddles, and drove the bonds from 20 other starts, and found 17 paths, repeats included. The choices were of these sorts: Al goes to a terminal F of the same Hf atom; Al goes to a terminal F that isn't bonded to that Hf atom; Al goes to a bridging F of the same Hf atom; Al goes to a bridging F that isn't bonded to that Hf atom. 4 of the lowest paths were then tried in the DFT run that gave the path that was first chosen. Each saddle has a negative curvature in DFT, and was followed down on both sides. A lower path, or another reaction altogether, may exist. Any barrier between the gas and the path's start wasn't searched for in DFT. Where a path's products lie above its saddle, it was ranked mostly by their energy in the potential. The potential also searched for deeper bound states, from about 30 starts in which the ligand had already passed. DFT relaxed the deeper bound state itself from a given start, which one of this case's own DFT runs had met and passed over.", "zero_point_terms": "They are harmonic, from the vibrations of 20 atoms at and around the reacting bonds, with all the others held.", "warnings": "The optimiser's points go through the program's interface for dynamics, which can warn of a trajectory's energy whenever the search jumps to an unrelated structure. A real change of electronic state at a given structure shows against its single point, and is then listed as a doubt."}, "known_errors": ["This sort missed our check against the temperatures at which chlorosilanes begin to exchange Cl for F on fluoride powders, which tests only an order. Over 14 cases, the path's highest point over the free reagent in r²SCAN+rVV10 put 16 of 22 like pairs (73%) in the measured order, where the mark was 75% and chance gives 50%. No other reagent or sort of surface was tested. Si(CH₃)₄, which doesn't react, lay above SiCl₄ on 5 of the 5 fluorides that have both values, where the mark was 5 of 6. No single step's measured barrier was found.", "A search with twice the effort and another seed led DFT to a highest saddle or a product over 0.1 eV lower in 8 of 28 repeated cases (by up to 1.19 eV), and to another sort of outcome in 3. On bare oxides alone, it found a lower one in 4 of 7. A finer k-mesh changed 14 cases' energies by 0.003 eV on average (0.4% of their mean size), and by at most 0.01.", "Molecules and crystals passed our check of the changes between like cases, against measured or tabulated enthalpies, which include the vibrations that these energies lack. r²SCAN+rVV10's mean errors, with their shares of the enthalpies' mean size, were 0.17 eV (5%) for 19 sublimations of halides, 0.10 eV (9%) for 13 gaseous dimers and adducts, 0.31 eV (33%) for 9 gas reactions that each exchange two to four F for Cl (half of it from InF₃ alone) and 0.33 eV (35%) for 4 reactions that form gaseous acetylacetonates. In the first two groups its values mostly lie above the enthalpies. On r²SCAN+rVV10's structures the four shares were 4, 8, 50 and 52% in HSE06-D3(BJ); 11, 10, 39 and 46% in rev-vdW-DF2; 43, 42, 41 and 53% in RPBE; 4, 5, 35 and 24% in ωB97M-V.", "Energies are electronic ones, extrapolated to no smearing, with no zero-point, thermal or entropy terms and no spin–orbit coupling. They hold for this slab and coverage, and the slab's size wasn't varied for this case."], "reacting_bonds": {"site_and_mechanism": "Al goes to a terminal F of the same Hf atom", "bonds_to_form": ["C167–Hf161", "Al166–F165"], "bonds_to_break": ["Al166–C167"], "bonds_free_to_break_or_stay": ["F165–Hf161"]}, "outcome": "One saddle was found on the path. This path's largest rise is from the path's end to the products apart. Off this path, a larger rise is the leaving molecule's desorption (with any later settling of the surface), after the exchange, from the most strongly bound state that was found. ", "values": [{"quantity": "barrier", "definition": "The energy of the saddle less that of the path's start.", "eV": {"r²SCAN+rVV10": 0.28, "HSE06-D3(BJ)": 0.25, "rev-vdW-DF2": 0.22, "RPBE": 0.22, "ωB97M-V": 0.21}, "agreement": "The slab's 4 methods with dispersion span 0.07 eV, or 25% of r²SCAN+rVV10's value.", "zero_point_term_to_add_eV": {"r²SCAN+rVV10": -0.04}}, {"quantity": "saddle's energy from the gas", "definition": "The energy of the saddle less that of the reactants apart. It's negative where the saddle lies below the gas's level.", "eV": {"r²SCAN+rVV10": -1.17, "HSE06-D3(BJ)": -1.14, "rev-vdW-DF2": -0.93, "RPBE": -0.18, "ωB97M-V": -1.18}, "agreement": "The slab's 4 methods with dispersion agree on the sign, and span 0.25 eV, or 21% of r²SCAN+rVV10's value. RPBE, without dispersion, has the same sign as r²SCAN+rVV10.", "zero_point_term_to_add_eV": {"r²SCAN+rVV10": 0.06}}, {"quantity": "reverse barrier", "definition": "The energy of the saddle less that of the path's end.", "eV": {"r²SCAN+rVV10": 0.79, "HSE06-D3(BJ)": 0.8, "rev-vdW-DF2": 0.71, "RPBE": 0.62, "ωB97M-V": 0.73}, "agreement": "The slab's 4 methods with dispersion span 0.09 eV, or 11% of r²SCAN+rVV10's value.", "zero_point_term_to_add_eV": {"r²SCAN+rVV10": -0.03}}, {"quantity": "largest rise", "definition": "Each method's own largest rise from one state to a later one, between the reactants and the products, among the path's states that it calculated. In r²SCAN+rVV10 it's from the path's end to the products apart.", "eV": {"r²SCAN+rVV10": 2.17, "HSE06-D3(BJ)": 2.11, "rev-vdW-DF2": 1.86, "RPBE": 1.09, "ωB97M-V": 2.1}, "agreement": "The slab's 4 methods with dispersion span 0.31 eV, or 14% of r²SCAN+rVV10's value.", "zero_point_term_to_add_eV": {"r²SCAN+rVV10": -0.1}}, {"quantity": "adsorption energy", "definition": "The energy of the path's start less that of the reactants apart. It's negative where the gas binds. That state is a chemically bound adduct, with Al166–F165 formed. Only places near the reacting sites were searched.", "eV": {"r²SCAN+rVV10": -1.46, "HSE06-D3(BJ)": -1.39, "rev-vdW-DF2": -1.15, "RPBE": -0.4, "ωB97M-V": -1.39}, "agreement": "The slab's 4 methods with dispersion agree on the sign, and span 0.31 eV, or 21% of r²SCAN+rVV10's value. RPBE, without dispersion, has the same sign as r²SCAN+rVV10.", "zero_point_term_to_add_eV": {"r²SCAN+rVV10": 0.1}}, {"quantity": "reaction energy", "definition": "The energy of the products apart less that of the reactants apart. It's negative where the step releases energy. The surface after was relaxed from this path's end, and may not be in its lowest form.", "eV": {"r²SCAN+rVV10": 0.21, "HSE06-D3(BJ)": 0.17, "rev-vdW-DF2": 0.22, "RPBE": 0.3, "ωB97M-V": 0.19}, "agreement": "The slab's 4 methods with dispersion agree on the sign, and span 0.05 eV, or 24% of r²SCAN+rVV10's value. RPBE, without dispersion, has the same sign as r²SCAN+rVV10.", "zero_point_term_to_add_eV": {"r²SCAN+rVV10": 0.0}}, {"quantity": "reaction energy before anything leaves", "definition": "The energy of the path's end less that of the reactants apart.", "eV": {"r²SCAN+rVV10": -1.96, "HSE06-D3(BJ)": -1.93, "rev-vdW-DF2": -1.64, "RPBE": -0.8, "ωB97M-V": -1.92}, "agreement": "The slab's 4 methods with dispersion agree on the sign, and span 0.32 eV, or 16% of r²SCAN+rVV10's value. RPBE, without dispersion, has the same sign as r²SCAN+rVV10.", "zero_point_term_to_add_eV": {"r²SCAN+rVV10": 0.1}}, {"quantity": "desorption energy of what leaves", "definition": "The energy of the products apart less that of the path's end. It includes the surface's relaxation afterwards, and no barrier to it was searched for.", "eV": {"r²SCAN+rVV10": 2.17, "HSE06-D3(BJ)": 2.11, "rev-vdW-DF2": 1.86, "RPBE": 1.09, "ωB97M-V": 2.1}, "agreement": "The slab's 4 methods with dispersion agree on the sign, and span 0.31 eV, or 14% of r²SCAN+rVV10's value. RPBE, without dispersion, has the same sign as r²SCAN+rVV10.", "zero_point_term_to_add_eV": {"r²SCAN+rVV10": -0.1}}, {"quantity": "reaction energy once the surface has settled", "definition": "The same equation's energy, with the surface after in the lowest form that was found for the ligand on that atom. It was relaxed by DFT, at a cutoff of 570 eV throughout, and no path to it was calculated. This record's doubts don't cover that form. It counts from the lower form of the starting surface, and not from the path's own. Any moves count from a rebuilt surface, 0.09 eV below the prepared one in r²SCAN+rVV10, in which the Hf atom has 6 F as neighbours. r²SCAN+rVV10 chose those forms, and in rev-vdW-DF2, RPBE and HSE06-D3(BJ) the path's own starting surface is lower.", "eV": {"r²SCAN+rVV10": 0.3, "rev-vdW-DF2": 0.1, "RPBE": -0.37, "HSE06-D3(BJ)": 0.09, "ωB97M-V": 0.29}, "agreement": "The slab's 4 methods with dispersion agree on the sign, and span 0.21 eV, or 70% of r²SCAN+rVV10's value. RPBE, without dispersion, has the opposite sign to r²SCAN+rVV10."}, {"quantity": "energy of the deepest bound state that was found", "definition": "From the reactants apart. DFT relaxed it from a given start. The way into it wasn't calculated. In it the exchange is done, and the molecule that is to leave is still adsorbed. It has the bonds Hf30–C171 2.18, Hf32–F147 2.08, F147–Al166 1.82, F148–Al166 1.81, Al166–C167 1.93 and Al166–C175 1.94 Å.", "eV": {"r²SCAN+rVV10": -2.39, "HSE06-D3(BJ)": -2.29, "rev-vdW-DF2": -1.91, "RPBE": -0.57, "ωB97M-V": -2.38}, "agreement": "The slab's 4 methods with dispersion agree on the sign, and span 0.48 eV, or 20% of r²SCAN+rVV10's value. RPBE, without dispersion, has the same sign as r²SCAN+rVV10."}, {"quantity": "rise from that state", "definition": "The energy of the leaving gas and the surface after the step, less that state's. It is the leaving molecule's desorption (with any later settling of the surface), after the exchange, from the most strongly bound state that was found. It matters only if the molecule reaches that state. The other values count from the path's own states.", "eV": {"r²SCAN+rVV10": 2.6, "HSE06-D3(BJ)": 2.46, "rev-vdW-DF2": 2.12, "RPBE": 0.87, "ωB97M-V": 2.56}, "agreement": "The slab's 4 methods with dispersion span 0.48 eV, or 18% of r²SCAN+rVV10's value."}], "rate_constants": {"about": "log₁₀ of rates in s⁻¹ over one saddle at one site, by harmonic transition-state theory. Each takes its method's energies, and r²SCAN+rVV10's quantum vibrations of the atoms that the zero-point terms cover, with those under 50 cm⁻¹ raised to that. The spread is that of the methods with dispersion. It isn't the whole error, since tunnelling, other paths, anharmonic motion and the other atoms' entropy are left out. None is given where a barrier is too low for the theory, or from a molecule that the method binds by under 3kT. They haven't been checked against measurements, and aren't rates of growth or etching.", "tables": [{"of": "From the path's start over the saddle. The molecule can desorb instead, so this doesn't rank gases by how readily they react. The products lie above this saddle, so the whole step can be far slower.", "rates": [{"celsius": 150, "log10_per_second": {"r²SCAN+rVV10": 10.2, "HSE06-D3(BJ)": 10.6, "rev-vdW-DF2": 10.9, "RPBE": 10.9, "ωB97M-V": 11.1}, "spread_in_decades": 0.9}, {"celsius": 250, "log10_per_second": {"r²SCAN+rVV10": 10.8, "HSE06-D3(BJ)": 11.1, "rev-vdW-DF2": 11.4, "RPBE": 11.4, "ωB97M-V": 11.5}, "spread_in_decades": 0.7}, {"celsius": 350, "log10_per_second": {"r²SCAN+rVV10": 11.2, "HSE06-D3(BJ)": 11.5, "rev-vdW-DF2": 11.8, "RPBE": 11.8, "ωB97M-V": 11.8}, "spread_in_decades": 0.6}]}, {"of": "Backwards from the path's end over the saddle. The molecule can desorb instead, so this doesn't rank gases by how readily they react.", "rates": [{"celsius": 150, "log10_per_second": {"r²SCAN+rVV10": 4.4, "HSE06-D3(BJ)": 4.3, "rev-vdW-DF2": 5.4, "RPBE": 6.5, "ωB97M-V": 5.1}, "spread_in_decades": 1.1}, {"celsius": 250, "log10_per_second": {"r²SCAN+rVV10": 6.2, "HSE06-D3(BJ)": 6.1, "rev-vdW-DF2": 7.0, "RPBE": 7.9, "ωB97M-V": 6.7}, "spread_in_decades": 0.9}, {"celsius": 350, "log10_per_second": {"r²SCAN+rVV10": 7.4, "HSE06-D3(BJ)": 7.3, "rev-vdW-DF2": 8.1, "RPBE": 8.8, "ωB97M-V": 7.9}, "spread_in_decades": 0.8}]}]}, "notes": ["The potential also found a route to the products apart with no saddle, whose top it puts at -0.2 eV, so the gas may be able to leave without crossing this one.", "The bond Al166–F165 is already made at the path's start, so the reagent is chemically bound there, and any barrier to that bond's forming is unknown."], "states": {"about": "All of these are r²SCAN+rVV10's, unless a key names another method. An atom's number is its place in the cell, and a bonded neighbour is any atom within about 1.3 times the sum of the covalent radii, which at a saddle can be a mere contact. Energies count from the surface before the step, with any arriving gas far away. An imaginary wavenumber is from DFT's curvature along a direction that the optimiser's model gave, so its size is a lower limit. Stiff vibrations are the harmonic ones above 1300 cm⁻¹, of the atoms around the reacting bonds alone. A slab's gap and edges are those of the whole thin slab at its k-points, surface states and underside included, so they aren't the material's own. Where a molecule has no bound empty level, its LUMO is a state of its box. The dipole is the whole cell's, and is positive where its positive end is on top. A bond is called parted once it's over a fifth longer than at first, so its atoms can still be bonded neighbours.", "in_order": [{"state": "the surface before the step", "is": "a minimum", "lengths_Å": {"F165–Hf161": 1.87}, "bonded_neighbours_Å": {"Hf161": "F165 1.87, F162 1.88, F163 2.07, F150 2.08, F164 2.13, F144 2.15", "F165": "Hf161 1.87"}, "bader_charges_e": {"Hf161": 2.89, "F165": -0.67}, "gap_eV": {"r²SCAN+rVV10": 5.66, "HSE06-D3(BJ)": 7.23}, "band_edges_from_the_vacuum_eV": {"r²SCAN+rVV10": {"highest_filled": -10.51, "lowest_empty": -4.85}, "HSE06-D3(BJ)": {"highest_filled": -11.68, "lowest_empty": -4.45}}, "dipole_e_Å": -0.05}, {"state": "the arriving gas", "is": "a molecule of AlC₃H₉", "lengths_Å": {"Al166–C167": 1.95}, "bonded_neighbours_Å": {"Al166": "C167 1.95, C171 1.95, C175 1.95", "C167": "H168 1.09, H169 1.09, H170 1.10, Al166 1.95"}, "bader_charges_e": {"Al166": 2.35, "C167": -0.75}, "homo_lumo_gap_eV": {"r²SCAN+rVV10": 5.76, "HSE06-D3(BJ)": 6.42}}, {"state": "the path's start", "is": "a minimum", "energy_eV": -1.46, "lengths_Å": {"C167–Hf161": 2.36, "Al166–F165": 1.81, "Al166–C167": 2.18, "F165–Hf161": 2.05}, "bonded_neighbours_Å": {"Hf161": "F162 1.89, F165 2.05, F150 2.08, F163 2.13, F144 2.14, F164 2.23, C167 2.36", "F165": "Al166 1.81, Hf161 2.05", "Al166": "F165 1.81, C171 1.94, C175 1.94, C167 2.18", "C167": "H168 1.09, H170 1.10, H169 1.10, Al166 2.18, Hf161 2.36"}, "bader_charges_e": {"Hf161": 2.83, "F165": -0.82, "Al166": 2.42, "C167": -0.73, "sum over the atoms from the gas": 0.26}, "gap_eV": {"r²SCAN+rVV10": 2.42, "HSE06-D3(BJ)": 3.47}, "dipole_e_Å": 0.36}, {"state": "the saddle", "is": "a saddle", "energy_eV": -1.17, "lengths_Å": {"C167–Hf161": 2.22, "Al166–F165": 1.74, "Al166–C167": 2.96, "F165–Hf161": 2.11}, "angles_deg": {"Al166–C167–Hf161": 84, "F165–Hf161–C167": 79, "C167–Al166–F165": 66, "Hf161–F165–Al166": 130}, "imaginary_wavenumber_per_cm": 61, "bonded_neighbours_Å": {"Hf161": "F162 1.89, F150 2.09, F165 2.11, F163 2.14, F144 2.17, F164 2.34, C167 2.22", "F165": "Al166 1.74, Hf161 2.11", "Al166": "F165 1.74, C171 1.92, C175 1.93", "C167": "H168 1.09, H170 1.10, H169 1.10, Hf161 2.22"}, "bader_charges_e": {"Hf161": 2.77, "F165": -0.85, "Al166": 2.4, "C167": -0.5}, "gap_eV": {"r²SCAN+rVV10": 3.17, "HSE06-D3(BJ)": 4.21}, "dipole_e_Å": 0.61}, {"state": "the path's end", "is": "a minimum", "energy_eV": -1.96, "lengths_Å": {"C167–Hf161": 2.17, "Al166–F165": 1.81, "Al166–C167": 4.01, "F165–Hf161": 2.06}, "bonded_neighbours_Å": {"Hf161": "F162 1.88, F165 2.06, F150 2.16, F163 2.17, F144 2.20, F164 2.57, C167 2.17", "F165": "Al166 1.81, Hf161 2.06", "Al166": "F165 1.81, F147 1.85, C171 1.93, C175 1.93", "C167": "H169 1.09, H168 1.09, H170 1.10, Hf161 2.17"}, "bader_charges_e": {"Hf161": 2.72, "F165": -0.83, "Al166": 2.46, "C167": -0.49}, "gap_eV": {"r²SCAN+rVV10": 2.3, "HSE06-D3(BJ)": 3.35}, "dipole_e_Å": 0.16, "other_bonds_since_the_reactants": "F147–Al166 formed, and Hf161–F164 parted"}, {"state": "the surface after the step", "is": "a minimum", "lengths_Å": {"C167–Hf161": 2.16}, "stiff_vibrations_per_cm": [1398, 1416, 2974, 3060, 3098], "bonded_neighbours_Å": {"Hf161": "F162 1.89, F150 2.05, F163 2.08, F164 2.17, F144 2.20, C167 2.16", "C167": "H168 1.09, H170 1.09, H169 1.10, Hf161 2.16"}, "bader_charges_e": {"Hf161": 2.75, "C167": -0.54}, "gap_eV": {"r²SCAN+rVV10": 2.85, "HSE06-D3(BJ)": 3.93}, "band_edges_from_the_vacuum_eV": {"r²SCAN+rVV10": {"highest_filled": -7.51, "lowest_empty": -4.65}, "HSE06-D3(BJ)": {"highest_filled": -8.18, "lowest_empty": -4.25}}, "dipole_e_Å": 0.1}, {"state": "the leaving gas", "is": "a molecule of AlC₂H₆F", "lengths_Å": {"Al166–F165": 1.66}, "bonded_neighbours_Å": {"F165": "Al166 1.66", "Al166": "F165 1.66, C171 1.94, C175 1.94"}, "bader_charges_e": {"F165": -0.89, "Al166": 2.41}, "homo_lumo_gap_eV": {"r²SCAN+rVV10": 6.15, "HSE06-D3(BJ)": 6.7}}]}, "structures": {"about": "Positions in Å of the reacting groups and the atoms that hold them, with the vacuum along +z. The minima and saddles are r²SCAN+rVV10's. The slab is periodic in its plane, so two bonded atoms may be printed a cell apart.", "the path's start": "F144 3.37 0.66 18.51; F147 2.86 -4.74 18.74; F150 2.21 -2.34 18.36; Hf161 2.96 -1.02 19.78; F162 3.92 0.02 21.03; F163 1.11 -0.16 19.14; F164 4.85 -1.52 18.72; F165 3.75 -2.74 20.58; Al166 2.69 -3.11 22.00; C167 1.37 -1.46 21.46; H168 0.46 -1.80 20.94; H169 1.21 -1.73 22.52; H170 1.32 -0.37 21.55; C171 1.63 -4.71 21.69; H172 0.99 -4.93 22.55; H173 0.99 -4.64 20.82; H174 2.28 -5.58 21.54; C175 3.69 -2.65 23.59; H176 4.55 -3.30 23.73; H177 4.06 -1.62 23.55; H178 3.08 -2.74 24.50", "the saddle": "F144 3.36 0.70 18.57; F147 2.93 -4.77 18.72; F150 2.23 -2.36 18.34; Hf161 2.94 -1.04 19.80; F162 4.10 -0.14 20.98; F163 1.09 -0.17 19.17; F164 4.94 -1.58 18.71; F165 3.72 -2.89 20.45; Al166 3.08 -4.05 21.59; C167 1.58 -1.50 21.50; H168 0.71 -2.11 21.23; H169 2.05 -1.95 22.40; H170 1.20 -0.54 21.86; C171 1.44 -5.00 21.30; H172 0.85 -5.04 22.22; H173 0.81 -4.56 20.52; H174 1.66 -6.03 21.00; C175 4.41 -4.26 22.97; H176 5.24 -4.87 22.60; H177 4.83 -3.31 23.29; H178 4.01 -4.77 23.85", "the path's end": "F144 3.35 0.68 18.59; F147 2.92 -4.77 18.87; F150 2.23 -2.41 18.40; Hf161 2.91 -1.02 19.90; F162 4.28 -0.17 20.87; F163 1.08 -0.22 19.07; F164 5.10 -1.72 18.75; F165 3.51 -2.87 20.59; Al166 2.96 -4.59 20.71; C167 1.60 -0.93 21.62; H168 0.65 -1.46 21.47; H169 2.08 -1.32 22.52; H170 1.36 0.12 21.81; C171 1.15 -4.55 21.37; H172 1.18 -4.40 22.45; H173 0.51 -3.77 20.96; H174 0.62 -5.50 21.20; C175 4.32 -5.72 21.50; H176 4.54 -6.62 20.92; H177 5.27 -5.21 21.66; H178 3.96 -6.06 22.47", "the deeper bound state": "Hf30 7.32 -5.60 17.89; Hf32 2.20 -4.05 17.01; F144 3.34 0.64 18.38; F147 2.96 -4.70 18.84; F148 5.38 -5.67 18.63; F150 2.21 -2.36 18.25; Hf161 2.93 -0.98 19.68; F162 3.81 0.03 20.99; F163 1.09 -0.15 19.32; F164 4.75 -1.61 18.78; F165 2.28 -2.24 20.92; Al166 4.19 -5.40 19.98; C167 3.61 -7.14 20.58; H168 4.33 -7.54 21.30; H169 2.64 -7.11 21.07; H170 3.53 -7.88 19.78; C171 7.86 -6.10 19.94; H172 7.20 -6.83 20.43; H173 8.88 -6.52 19.94; H174 7.89 -5.19 20.54; C175 4.96 -4.01 21.10; H176 5.71 -4.47 21.75; H177 5.47 -3.21 20.56; H178 4.22 -3.55 21.75"}, "run_times": ["search for a molecule's low forms with the learned potential OrbMol-v2, 2 runs (10 to 13 atoms): 18 s each on 8 vCPUs (AMD EPYC).", "search for the step's paths with the learned potential PET-MAD and D3(BJ) (178 atoms): 11,784 s on 16 vCPUs (AMD EPYC).", "r²SCAN+rVV10 relaxation, with the learned potential PET-MAD choosing the steps, 21 runs (165 to 178 atoms): 128 to 1,798 s each on 16 vCPUs (AMD EPYC, AMD EPYC 9755, Intel Xeon).", "r²SCAN+rVV10 single point, with a search for lower electronic states, 27 runs (165 to 178 atoms): 160 to 741 s each on 16 vCPUs (AMD EPYC, AMD EPYC 9755, Intel Xeon, Intel Xeon 6975P-C, Intel Xeon Platinum 8375C).", "r²SCAN+rVV10 relaxation of a molecule in the DFT code, with the learned potential PET-MAD choosing the steps, 3 runs (10 to 13 atoms): 21 to 46 s each on 8 vCPUs (AMD EPYC, Intel Xeon).", "r²SCAN+rVV10 single point of a molecule in the DFT code, with a search for lower electronic states, 5 runs (10 to 13 atoms): 26 to 54 s each on 8 vCPUs (AMD EPYC, Intel Xeon).", "r²SCAN+rVV10 search for saddles and their ends in the DFT code, with the learned potential PET-MAD choosing the steps (178 atoms): 4,994 s on 16 vCPUs (AMD EPYC).", "rev-vdW-DF2 single point of a molecule in the DFT code, with a search for lower electronic states, 4 runs (10 to 13 atoms): 18 to 33 s each on 8 vCPUs (AMD EPYC).", "RPBE single point of a molecule in the DFT code, with a search for lower electronic states, 4 runs (10 to 13 atoms): 11 to 19 s each on 8 vCPUs (AMD EPYC).", "HSE06-D3(BJ) single point of a molecule in the DFT code, with a search for lower electronic states, 4 runs (10 to 13 atoms): 26 to 46 s each on 8 vCPUs (AMD EPYC).", "ωB97M-V single point of a molecule in the DFT code, with a search for lower electronic states, 2 runs (10 to 13 atoms): 66 to 118 s each on 8 vCPUs (AMD EPYC).", "rev-vdW-DF2 single point, with a search for lower electronic states, 4 runs (165 to 178 atoms): 122 to 219 s each on 16 vCPUs (AMD EPYC 9755, Intel Xeon).", "RPBE single point, with a search for lower electronic states, 4 runs (165 to 178 atoms): 95 to 244 s each on 16 vCPUs (AMD EPYC, AMD EPYC 9755).", "HSE06-D3(BJ) single point, with a search for lower electronic states, 2 runs (165 to 168 atoms): 23 to 32 s each on one H200.", "ωB97M-V single point, with a search for lower electronic states, 2 runs (165 to 168 atoms): 68 to 78 s each on one H200.", "rev-vdW-DF2 single points on 4 structures in the DFT code, with a search for lower electronic states, 2 runs (178 atoms): 496 to 1,026 s each on 16 vCPUs (AMD EPYC, AMD EPYC 9755).", "RPBE single points on 4 structures in the DFT code, with a search for lower electronic states, 2 runs (178 atoms): 303 to 971 s each on 16 vCPUs (AMD EPYC, AMD EPYC 9755).", "HSE06-D3(BJ) single points on 4 structures in the DFT code, with a search for lower electronic states (178 atoms): 103 s on one H200.", "ωB97M-V single points on 4 structures in the DFT code, with a search for lower electronic states (178 atoms): 290 s on one H200.", "r²SCAN+rVV10 force constants by finite differences in the DFT code, 10 runs (165 to 178 atoms): 709 to 5,039 s each on 16 vCPUs (AMD EPYC, AMD EPYC 9755, Intel Xeon).", "r²SCAN+rVV10 force constants by finite differences in the DFT code, 4 runs (10 to 13 atoms): 100 to 507 s each on 8 vCPUs (AMD EPYC, AMD EPYC 9755).", "search for bound states with the learned potential PET-MAD and D3(BJ), 2 runs (178 atoms): 685 to 740 s each on 16 vCPUs (AMD EPYC, AMD EPYC 9755).", "r²SCAN+rVV10 search for a saddle and its ends in the DFT code, with the learned potential PET-MAD choosing the steps (178 atoms): 2,060 s on 16 vCPUs (AMD EPYC 9755).", "HSE06-D3(BJ) single points on 4 structures in the DFT code, with a search for lower electronic states (178 atoms): 127 s on one H100.", "ωB97M-V single points on 4 structures in the DFT code, with a search for lower electronic states (178 atoms): 345 s on one H100.", "HSE06-D3(BJ) single point, with a search for lower electronic states, 2 runs (165 to 178 atoms): 26 to 38 s each on one H100.", "ωB97M-V single point, with a search for lower electronic states, 2 runs (165 to 178 atoms): 86 to 92 s each on one H100.", "search for low forms with the learned potential PET-MAD and D3(BJ), 3 runs (160 to 168 atoms): 2,297 to 6,063 s each on 16 vCPUs (AMD EPYC).", "search for low forms with the learned potential PET-MAD and D3(BJ) (165 atoms): 3,298 s on 32 vCPUs (AMD EPYC).", "r²SCAN+rVV10 relaxation of a molecule in the DFT code, with the learned potential OrbMol-v2 choosing the steps, 2 runs (10 to 13 atoms): 20 to 28 s each on 16 vCPUs (AMD EPYC).", "a run of the DFT code that needed more memory, 2 runs (10 to 13 atoms): 31 to 49 s each on 8 vCPUs (AMD EPYC).", "ωB97M-V single point of a molecule in the DFT code, with a search for lower electronic states, 2 runs (10 to 13 atoms): 19 s each on one H200."]}